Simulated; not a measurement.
{"formula": "Mn3InN", "space_group": "Pm-3m", "property": "Bader charges", "method": {"name": "r²SCAN, with Bader's analysis of the density", "program": "our DFT code", "known_error": "In our tests on over 100 crystals, our DFT code's and VASP's mean charges of an element differed by 0.01 e in the median, and by about 0.3 e at most, in perchlorates, where our DFT code's match a calculation with all the electrons."}, "notes": ["A Bader charge is not an oxidation state: in a salt it's usually smaller, and in an alloy it also counts how the atoms share the space.", "Our own script averages the atoms' charges, and gives any maximum of the density on a bond between two like atoms of a non-metal or metalloid to those atoms.", "Electrons between the atoms, as in an electride, count as an atom's unless the density has a maximum there.", "The remaining notes are on the crystal's structure and ground state.", "r²SCAN can give a metal moments that are too large, or that the real one lacks, and can choose the wrong order.", "r²SCAN's large moments on Mn made several metals' volumes over 5% too large in our tests."], "caution": "The crystal's structure or ground state is in some doubt; see the notes after the results.", "values": {"mean_charges_e": {"Mn": 0.74, "In": -0.55, "N": -1.67}, "mean_basin_volumes_Å3": {"Mn": 12.1, "In": 22.0, "N": 10.6}}, "structure": {"cell": {"a": 4.097}, "sites": [["Mn", "3c", 0, 0.5, 0.5], ["In", "1a", 0, 0, 0], ["N", "1b", 0.5, 0.5, 0.5]], "relaxed_in": "r²SCAN", "starting_structure": "a calculated one, made by putting other elements into a structure from the Materials Project or the Crystallography Open Database and relaxing it with the learned potential PET-OMat"}, "ground_state": {"method": "r²SCAN", "program": "our DFT code", "energy_above_hull_meV_per_atom": 0, "magnetic_order": "ferrimagnetic"}, "notes_on_the_results": {"notes": ["The remaining notes are on the crystal's structure and ground state.", "A non-collinear magnetic order, of which none was calculated, is likely to be lower."]}, "run_times": {"this_property": ["Our DFT code, r²SCAN single point with Bader charges (5 atoms, 1,296 k-points, spin-polarised): 42 s on 4 vCPUs (AMD EPYC)."]}}